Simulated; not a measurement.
{"formula": "Ru2Si3", "space_group": "Pbcn", "property": "effective masses", "method": {"name": "r²SCAN without spin–orbit coupling or phonons, as the bare bands' conductivity masses, averaged over each edge's carriers at 300 K", "program": "The DFT code and BoltzTraP2 26.3.1", "known_error": "We have no test on the edges of a gap that may lie between d levels, whose masses depend strongly on the functional."}, "notes": ["A carrier's mass is the harmonic mean over directions.", "The distance to the next band is the least at one k-point, among the states within 0.1 eV of the edge.", "The remaining notes are on the crystal's structure and ground state.", "In an intermetallic compound, boride, carbide or silicide of a transition metal, the gap in r²SCAN can be too wide as well as too narrow."], "caution": "The crystal's structure or ground state is in some doubt; see the notes after the results.", "values": {"electron_mass_mₑ": 1.1, "electron_masses_by_direction_mₑ": {"along c": 0.52, "along b": 2.4, "along a": 3.6}, "electron_density_of_states_mass_mₑ": 1.7, "effective_density_of_conduction_states_at_300_K_per_cm3": 5.5e+19, "conduction_bottom_at": "Γ", "distance_to_the_next_conduction_band_eV": 0.0, "hole_mass_mₑ": 0.3, "hole_masses_by_direction_mₑ": {"along b": 0.17, "along c": 0.51, "along a": 0.51}, "hole_density_of_states_mass_mₑ": 0.34, "effective_density_of_valence_states_at_300_K_per_cm3": 5e+18, "valence_top_at": "Γ", "distance_to_the_next_valence_band_eV": 0.41}, "measured": ["Measured: electron mass 3.9 m_e (orthorhombic, Hall mobility and Seebeck).", "Measured: electron mass 3.9 m_e (orthorhombic, derived from temperature dependence of transport, Hall mobility and Seebeck).", "Measured: hole mass 7.5 m_e (orthorhombic, Hall mobility and Seebeck).", "Measured: hole mass 7.5 m_e (orthorhombic, derived from temperature dependence of transport, Hall mobility and Seebeck)."], "structure": {"cell": {"a": 11.084, "b": 8.946, "c": 5.537}, "sites": [["Ru", "4c", 0, 0.0399, 0.25], ["Ru", "4c", 0, 0.5761, 0.25], ["Ru", "8d", 0.2457, 0.1877, 0.2372], ["Si", "8d", 0.0739, 0.2061, 0.9427], ["Si", "8d", 0.1328, 0.3971, 0.3964], ["Si", "8d", 0.1792, 0.0631, 0.5869]], "relaxed_in": "r²SCAN", "starting_structure": "a calculated one from the Materials Project"}, "ground_state": {"method": "r²SCAN", "program": "dft", "energy_above_hull_meV_per_atom": 0, "magnetic_order": "none"}, "notes_on_the_results": {"notes": ["The remaining notes are on the crystal's structure and ground state.", "Learned potentials relaxed some other structures of this formula and put them higher, and DFT didn't calculate them, so one may still be lower."]}, "run_times": {"this_property": ["r²SCAN single point with band energies, 6 runs (40 atoms, 54 k-points): from 21 s (bands at 28 k-points) to 2.7 min (bands at 251 k-points) on 16 vCPUs (AMD EPYC), summing to 9.4 min.", "BoltzTraP2, band interpolation and Boltzmann transport (40 atoms, 7 bands, 561 irreducible k-points): 9 s on 4 vCPUs (AMD EPYC).", "Together these used 2.5 vCPU-hours."]}}